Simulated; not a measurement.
{"formula": "Dy2O3", "space_group": "Ia-3", "property": "point defect", "of": {"defect": "interstitial C"}, "method": {"name": "HSE06 supercell at one k-point, with the atoms relaxed from where r²SCAN left them after a search in PBEsol, and corrected for its size, with r²SCAN's changes of energy in a larger supercell of 160 atoms", "program": "VASP 6.6.1, with our DFT code for the band gap and the permittivities, and pydefect 0.10.1 for the correction", "known_error": "This sort of defect wasn't checked systematically, but donors' levels deeper than 0.1 eV were 0.3 eV from measured ones on average, and anion vacancies' 0.5 eV; those tests had no larger supercell and no relaxation in the hybrid. This method failed a later check on impurities of many sorts, though it would have passed without the cases in Ge. It missed 11 of 52 measured levels, and we allowed at most a fifth. With each missed one put at a band edge, it was off by 17% of the gap on average, and a guess of mid-gap by 24%. That leaves out 54 more, which it hadn't settled or hadn't been run for. Of the 33 in hosts other than Ge it missed 2, and was off by 9%, against that guess's 24%."}, "notes": ["Each charge's spin was chosen at a k-point that splits degenerate levels, and in PBEsol unless another came close there, so a higher one may be the true one. Only its likeliest places were calculated, so a lower one may have been missed. Only the nearest neighbours are listed, so longer bonds may be left out.", "The remaining notes are on the crystal's structure and ground state.", "Dy is calculated as trivalent, with its 4f electrons held in the core, so their moment and levels are left out. Its PAW file is pslibrary's, regenerated with an added f projector that was set by agreement with VASP.", "The gap in r²SCAN is usually too narrow, but the 4f levels that are left out, above all Pr's and Tb's, can really lie inside a wide gap, and make the real one narrower still."], "caution": "Some of these results are doubtful; see the notes after them.", "structure": {"cell": {"a": 10.598}, "sites": [["Dy", "8a", 0, 0, 0], ["Dy", "24d", 0.2825, 0, 0.25], ["O", "48e", 0.0986, 0.141, 0.6295]], "relaxed_in": "r²SCAN", "starting_structure": "a calculated one from the Materials Project"}, "values": {"host_band_gap_eV": 5.48, "stable_charges": [4, 2, 1, 0, -1, -2], "transition_levels": [{"charges": "+4/+2", "above_valence_band_eV": 2.41, "below_conduction_band_eV": 3.07}, {"charges": "+2/+1", "above_valence_band_eV": 3.29, "below_conduction_band_eV": 2.2}, {"charges": "+1/0", "above_valence_band_eV": 3.48, "below_conduction_band_eV": 2.01}, {"charges": "0/-1", "above_valence_band_eV": 3.69, "below_conduction_band_eV": 1.8}, {"charges": "-1/-2", "above_valence_band_eV": 4.49, "below_conduction_band_eV": 0.99}]}, "ground_state": {"method": "r²SCAN", "program": "our DFT code", "energy_above_hull_meV_per_atom": 0, "magnetic_order_without_4f_moments": "none"}, "notes_on_the_results": {"notes": ["Charges from +4 to −2 were calculated, in a supercell of 80 atoms whose images lie 10.6 Å apart. There, at one mean-value k-point, away from Γ, VASP relaxed 33 defect structures with PBEsol, and then, with r²SCAN, the best at each charge that the defect held. A relaxation stops, often at its first step in the second functional, once it is predicted to gain under 4 meV more in the first or 8 meV in the second, and that gain is counted. One that runs out of steps may have up to 50 meV left. The size correction (after Kumagai and Oba) uses a static permittivity of 12.8.", "VASP then relaxed the perfect cell and eight of the defect's structures in HSE06, on the same lattice. The perfect cell's atoms moved by up to 0.01 Å, which gained 0.01 eV, and the defect's structures were given the same moves beforehand. The valence-band top is the perfect cell's highest level, moved by r²SCAN's step from its k-point to the true top, and the gap of 5.5 eV is HSE06's by our DFT code. The 4f electrons of Dy are held in the core, so any band edge, level or trapping that they would bring is left out.", "With r²SCAN, VASP also relaxed the states that are stable or nearly so in a larger supercell, of 160 atoms whose images lie 15.0 Å apart, and corrected them likewise. That changed their energies by +0.08 eV at +4, +0.07 eV at +3, +0.05 eV at +2, −0.02 eV at +1, −0.02 eV at 0, −0.03 eV at −1 and −0.03 eV at −2. HSE06 wasn't run in that cell, and its energies at those charges are given the same changes.", "As the Fermi level rises through the gap, the defect's charge goes from +4 to +2, then +1, then 0, then −1, then −2. (+4/+2) lies 2.41 eV above the valence-band top and 3.07 eV below the conduction-band bottom. It takes more than one electron at once (negative U), and there the charge +3 lies 0.30 eV higher. (+2/+1) lies 3.29 eV above the valence-band top and 2.20 eV below the conduction-band bottom. (+1/0) lies 3.48 eV above the valence-band top and 2.01 eV below the conduction-band bottom. (0/−1) lies 3.69 eV above the valence-band top and 1.80 eV below the conduction-band bottom. (−1/−2) lies 4.49 eV above the valence-band top and 0.99 eV below the conduction-band bottom.", "Counting from the valence-band top, the study from r²SCAN's energies, in the same gap, has (+4/+3) at 2.02 eV; (+3/+2) unsettled at 2.45 eV; (+2/+1) at 3.11 eV; (+1/0) at 3.35 eV; (0/−1) at 3.68 eV; (−1/−2) at 4.50 eV. That study's energy at a charge of +3 isn't plain r²SCAN's, whose self-interaction tends to spread a carrier. The trapped electron's energy is taken from its orbital, as calculated in the same structure without that carrier. Not all of that study's levels are settled.", "At a charge of +2, it has 2 O at 1.33 Å. At a charge of +1, with one unpaired electron and 53% of the atoms' spin on one C, it has 2 O at 1.44 Å. At a charge of 0, with two unpaired electrons and 48% of the atoms' spin on one C, it has 1 O at 1.30 Å, and one O atom has moved 1.1 Å away from it. At a charge of +4, it has 3 O at 1.29 Å, and one O atom has moved 1.0 Å towards it. At a charge of −1, with one unpaired electron and 47% of the atoms' spin on one C, it has 1 O at 1.36 Å, and one O atom has moved 1.2 Å away from it.", "The defect's own relaxation in HSE06 gained 0.03 eV at +4, 0.03 eV at +3, 0.01 eV at +2, 0.01 eV at +1, 0.01 eV at 0, 0.01 eV at −1 and 0.01 eV at −2. With self-interaction taken out, the study in r²SCAN traps an electron 3.46 eV from the conduction-band bottom, at a charge of +3. Methods can differ by half an eV or more on such a carrier, even on one structure.", "The following capture's numbers are only for information, and aren't settled, since one of its two states isn't counted as stable. At a charge of +3 the defect can capture a hole from the valence-band top, which frees 2.71 eV. The atoms then move, by 3.2 amu^½ Å in mass-weighted distance, and give 2.22 eV to phonons, so the emission peaks at 0.49 eV. Of that relaxation, 0.28 eV is the correction for the cell's size, mostly for the ions' polarisation beyond it. The motion and its forces are only those within the cell. By the forces that set off that motion, the phonons' mean energy is 90 meV, and so the Huang–Rhys factor is 25. That makes the band 1.05 eV wide at half its height in the cold, and 1.09 eV at 300 K. The two states' parabolas cross 0.03 eV up, which is the classical barrier to capture without light. Any error in HSE06's gap passes into these energies. This capture is at the level (+4/+3), 2.71 eV above the valence-band top and 2.78 eV below the conduction-band bottom. That isn't among the levels above, since the state at a charge of +3 misses being stable by 0.30 eV where it comes nearest. In that state, with one unpaired electron and 51% of the atoms' spin on one C, it has 3 O at 1.37 Å, and one O atom has moved 1.0 Å towards it.", "The charges +1 and 0 are stable by 0.10 eV at most, which is within this method's error, so they may not all be stable. HSE06 often makes so wide a gap too narrow, by a few tenths of an eV or, in the widest, by over 2 eV, so levels may lie further from one edge or both than is given, and one just inside the true gap may be missed.", "The functionals HSE06 and DD-RSH-CAM agree that this defect can turn positive (a donor level) or negative (an acceptor level), but not on its charges: in HSE06 it is stable at a charge of +4, +2, +1, 0, −1 and −2; in DD-RSH-CAM at +4, +2, 0, −1 and −2. A level counts here however deep it is, and needn't dope the crystal. Further charges may be stable in DD-RSH-CAM. The defect has no settled list of charges in r²SCAN. Of the levels that can be compared, (+4/+2) differs most: HSE06 and DD-RSH-CAM put it 44% and 54% of the way up their gaps, and differ by 10% of the gap. Levels that aren't settled in r²SCAN are left out of this comparison, and the functionals may differ more on those. These results aren't independent: each hybrid starts from r²SCAN's structures and spins and tries no other charge, and r²SCAN takes HSE06's band edges.", "Across a series of dopants between the atoms in this crystal, r²SCAN, HSE06 and DD-RSH-CAM mostly agree on the trend of the levels that all three give as values. Among 8 dopants, 32 pairs of those levels have the same charges and lie at least 5% of the gap apart in some functional, and all three put 27 of these pairs in the same order. That leaves out any level that one of them doesn't settle, on which they may agree less. On whether a dopant can turn positive, negative, both or neither anywhere in the gap, they agree for 7 of the 7 whose stable charges all three give.", "The remaining notes are on the crystal's structure and ground state.", "Only estimates put some other structures of this formula higher, so one may still be lower. They rest partly on a stored DFT result in VASP's r²SCAN+rVV10, shifted by a fit to the scale of our DFT code's r²SCAN, and partly on a structure that a learned potential relaxed, and DFT didn't."]}, "run_times": {"this_property": ["Our DFT code, r²SCAN single point (40 atoms, 3×3×3 k-mesh): 10 s on 4 vCPUs (AMD EPYC).", "Our DFT code, HSE06 single point with band energies (40 atoms, 2×2×2 k-mesh, bands at 2 k-points): 2.6 min on 16 vCPUs (AMD EPYC).", "Our DFT code, r²SCAN single point with band energies (40 atoms, 32 k-points, bands at 4 k-points): 18 s on 4 vCPUs (AMD EPYC).", "Our DFT code, r²SCAN DFPT Γ-point phonons, permittivity and Born charges with their ground state (40 atoms, 3×3×3 k-mesh): 9.3 min on 16 vCPUs (AMD EPYC).", "pydefect, finite-size charge corrections, 54 runs: 1 to 3 s each on 4 vCPUs, summing to 2.2 min.", "Its runs, timed or not, include those on the perfect crystal, and the semilocal search for the defect's structures."]}}